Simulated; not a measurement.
{"formula": "CoPd2Cu", "space_group": "R-3m", "property": "magnetic ground state among collinear orders", "method": {"name": "r²SCAN", "program": "dft", "known_error": "On metals of V to Ni other than oxides and halides in our tests, it told rightly whether a magnet has a net moment or is an antiferromagnet in 82 of 96, made strong magnets' net moments 14% too large on average, and gave moments to 13 of 22 that have no magnetic order. Its competing phases and elements may have used any of our builds. Put on one zero, their energies agreed within 0.13 meV per atom in nine of ten, but about one magnetic run in fifty ended in another state."}, "notes": ["The moments are spins alone, and a site's is that within a sphere whose radius is about 0.4 of its atom's shortest bond.", "Moments that are too large can reverse the polarisation's sign, as they do in iron.", "r²SCAN puts the magnetic metals Cr, Fe and Co too low in energy beside many of their compounds, so one that has been made can seem unstable, most of all where that element is among its competing phases.", "In our tests r²SCAN made most magnetic metals' net moments too large, a few by over half. A weak moment can be several times too large, and even a large one may not be real."], "caution": "Some of these results are doubtful; see the notes after them.", "structure": {"cell": {"a": 2.689, "c": 25.488}, "sites": [["Co", "3a", 0, 0, 0], ["Pd", "6c", 0, 0, 0.2506], ["Cu", "3b", 0, 0, 0.5]], "relaxed_in": "r²SCAN", "starting_structure": "a calculated one from the Alexandria database"}, "values": {"magnetic_order": "ferromagnetic", "kind_of_order_is_decided_in_this_method": true, "net_moment_μB_per_formula_unit": 2.48, "magnetisation_T": 0.54, "site_moments_μB": {"Co": 2.21, "Pd": 0.2}, "spin_polarisation_at_fermi_level_percent": -67, "list_of_orders": [{"order": "parallel spins", "energy_meV_per_magnetic_atom": 0}, {"order": "spins opposed in none of the Co–Co pairs at 2.69 Å and all at 8.66 Å", "energy_meV_per_magnetic_atom": 7.4}, {"order": "spins opposed in 1/3 of the Co–Co pairs at 2.69 Å and 5/6 at 8.66 Å", "energy_meV_per_magnetic_atom": 96}, {"order": "spins opposed in 2/3 of the Co–Co pairs at 2.69 Å and 1/3 at 8.66 Å", "energy_meV_per_magnetic_atom": 109}]}, "ground_state": {"method": "r²SCAN", "program": "dft", "energy_above_hull_meV_per_atom": 90}, "notes_on_the_results": {"notes": ["By their coarse meshes of k-points, the list's energies can be several meV off.", "The polarisation is averaged over about 0.1 eV, and is negative since it favours the minority spin.", "Another structure of this formula, one built by analogy with a form of MnPd₂Cu, in space group Fm-3m, lies 73 meV per atom below the crystal.", "This is the lowest state found from eight collinear starts. The list's distances and energies, per Co, are from rougher runs with fewer k-points, on the structure relaxed from parallel spins. With the two compared states relaxed and with the full k-points, the best other state lies 15.0 meV per Co higher. The list leaves out further states, from +114 up."]}}